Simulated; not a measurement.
{"formula": "AgGa5", "space_group": "P4/mmm", "property": "orbital make-up of the electronic states", "method": {"name": "r²SCAN, with Löwdin's projections of the states", "program": "our DFT code", "known_error": "In our tests on 61 crystals, our DFT code and VASP agreed within 0.05 eV on a centre and 1 point on a share nine times in ten, but another choice of orbitals often changes a share by 10 to 60% of itself, and typically moves a centre by 0.1 eV, or by 0.3 for an early metal's d and 0.7 for a metal's p."}, "notes": ["Our DFT code projects the states on free atoms' orbitals, made orthogonal by Löwdin's method, and our own script averages over energy, so counts and shares are approximate.", "A shell's centre is the mean energy of the middle 80% of its filled states, over all its element's atoms, and its marks are the means around their 10% and 90% points. Its count includes its share of the bonds, so a formally empty shell has one too.", "Energies are from the Fermi level, and states are counted down to −12 eV, or −17 for Ga 4s and Ga 4p. A shell may have gaps between its marks, so its centre is a mean and needn't be a level. Weight in a distant band can pull a mark far out, and the centre too.", "Densities of states are of both spins, and are converged to about 5%, except beside narrow peaks and in dips. Those at the Fermi level are averaged over about 0.1 eV, so beside a steep edge they take in its tail.", "The rest of the states lies in shells that aren't named, such as most elements' outer s, or in no orbital, as between the atoms. Most metals' empty p shells aren't projected on, so their neighbours' counts and shares take in part of that weight."], "values": {"filled_shells": {"Ag 4d": {"electrons_per_atom": 9.8, "centre_eV": -5.37, "lower_mark_eV": -6.6, "upper_mark_eV": -4.2}, "Ga 4s": {"electrons_per_atom": 1.2, "centre_eV": -5.42, "lower_mark_eV": -10.1, "upper_mark_eV": -1.1}, "Ga 4p": {"electrons_per_atom": 1.9, "centre_eV": -4.46, "lower_mark_eV": -9.4, "upper_mark_eV": -0.8}}, "states_at_the_fermi_level_per_eV_per_atom": 0.37, "mean_states_per_eV_per_atom_in_ranges_from_the_fermi_level": {"−1.5 to 0 eV": 0.32, "−0.3 to 0 eV": 0.33, "0 to 0.3 eV": 0.4, "0 to 1.5 eV": 0.36}, "shares_at_the_fermi_level_percent": {"Ga 4p": 61, "Ga 4s": 29, "Ag 4d": 3, "the rest": 7}, "states_at_the_fermi_level_per_eV_per_atom_of_its_element": {"Ag 4d": 0.063, "Ga 4s": 0.13, "Ga 4p": 0.27}}, "structure": {"cell": {"a": 2.965, "c": 11.931}, "sites": [["Ag", "1a", 0, 0, 0], ["Ga", "1d", 0.5, 0.5, 0.5], ["Ga", "2g", 0, 0, 0.332], ["Ga", "2h", 0.5, 0.5, 0.166]], "relaxed_in": "r²SCAN", "starting_structure": "a calculated one from the Alexandria database"}, "ground_state": {"method": "r²SCAN", "program": "our DFT code", "energy_above_hull_meV_per_atom": 125, "magnetic_order": "none"}, "notes_on_the_results": {"notes": ["Within 1.5 eV of the Fermi level the density of states, per eV and atom and averaged over about 0.1 eV, is highest (0.41) at +0.20 eV. Within 1.5 eV of the Fermi level it is lowest (0.30) at −0.35 eV."]}, "run_times": {"this_property": ["Our DFT code, r²SCAN single point with density of states (6 atoms, 432 k-points, 2,904-point k-mesh for the density of states): 35 s on 4 vCPUs (AMD EPYC)."]}}